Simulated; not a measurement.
{"formula": "Si3N4", "crystal": "β-Si3N4", "space_group": "P6_3/m", "property": "how much a point defect lowers the lattice thermal conductivity", "of": {"defect": "H on N's site", "site": "2c (0.3333, 0.6667, 0.25)", "charge": 2, "unpaired_electrons": 0, "guest's_distance_from_that_site_in_r²SCAN_Å": 0.32, "masses_amu": {"H": 1.0, "N": 14.0}, "1e20_per_cm3_as_percent_of_the_atoms": 0.1}, "series": ["Defects on N's site in β-Si3N4, at a charge of +2, as scatterers of heat", "H on N's site in β-Si3N4, at each charge, as a scatterer of heat", "H on N's site in different crystals, at a charge of +2, as a scatterer of heat"], "method": {"programs": "VASP 6.6.1 for the forces, phono3py 4.13 for three-phonon scattering and the Boltzmann equation, FourPhonon 1.3 for four-phonon scattering, and our own scripts for the sum over the three lowest branches, isotope scattering (by Tamura's formula), relaxations, force constants and T-matrix", "steps": ["The defect's spin and starting structure were taken from a separate search of ours in VASP, among several structures. By that search's energies in r²SCAN, set against HSE06's band edges, this is its stable charge for Fermi levels from 0 to 2.11 eV above the valence-band top, in a gap of 5.77 eV.", "It was relaxed in r²SCAN in supercells of 84 and 210 sites, and from r²SCAN's structure in HSE06 and in PBEsol in 84, each at that method's own lattice constants, in a uniform background charge. Its distances and stretching constants are given for the large supercell in r²SCAN, and for the small one in the other two.", "In each of those, force constants were calculated for the guest and its first neighbours, and for any far-moved or spin-bearing atoms and their neighbours, by moves of ±0.02 Å, with symmetry used for equivalent atoms. In r²SCAN's small supercell that was done for the nearest 21 atoms, out to about the second neighbours, and every method takes the outer ones' part from there. HSE06 and PBEsol take the change from the small supercell to the large one from r²SCAN. Further out, to about 9 Å, the change in the force constants comes from the defect's strain and the pure crystal's third-order constants.", "Each phonon's rate of scattering is the T-matrix's, which holds to all orders for one defect in an endless crystal (after Mingo and others, 2010). It's averaged over the defect's orientations, multiplied by the concentration, and added to the phonon's other rates. A rate that is given for a frequency is a weighted mean over the phonons within about 12% of it, each scaled to it as the fourth power (or within about 20% and as the square, for the pure crystal's). So near a sharp resonance it can be far from the rate at that very frequency. Mass and bonds interfere, so their separate parts don't add up to the whole. A resonance here is a frequency at which one scattering channel's phase shift rises through an odd multiple of π/2, where that channel scatters as strongly as it can. It may be sharp or very broad, and is counted only if the shift goes on by at least 0.1π before it falls back. The shifts are found with the crystal's spectrum smoothed over about 0.2% of its highest frequency, so a resonance that needs a sharper feature of that spectrum, such as a flat band's edge, isn't counted. In 200 tests on coarser grids of frequencies and wavevectors, 96% gave the same result within 3%. In the others the lowest resonance moved by up to 60%, or was found on only one grid.", "The pure crystal was relaxed in each method, at 0 K and with no thermal expansion. HSE06's was relaxed in r²SCAN with the hybrid's change in the forces and stress added, as found in a supercell of 84 atoms.", "Its harmonic force constants come from moving each atom by ±0.02 Å, in r²SCAN in a supercell of 210 atoms. HSE06's and PBEsol's are those, plus the method's own difference from r²SCAN in 84 atoms. Each supercell has one k-point, away from Γ, and a cutoff of 420 eV. The dipoles' long-range part has VASP's Born charges in PBEsol, and the electronic permittivity in r²SCAN from our DFT code. It's multiplied by 1.01 in HSE06 and 0.93 in PBEsol, as fitted to their distant force constants.", "Its third- and fourth-order constants were fitted to the forces in small, randomly shaken supercells, in r²SCAN and in PBEsol. HSE06 has no fit of its own. It takes r²SCAN's, with the third order multiplied by 1.01, the ratio of the two methods' cubic forces in one shaken supercell.", "The conductivity is the lattice's alone, with three-phonon, four-phonon and natural isotope scattering, and is a mean over directions unless one is named. Relaxation times were summed over a mesh of 1,701 wavevectors, except in the three lowest branches, which our own script summed over 6,000 distinct ones that crowd towards Γ. There the three- and four-phonon rates are interpolated, with the three-phonon ones near Γ calculated on meshes two and four times as fine. For longer waves than were calculated, both are taken to fall as the square of the frequency. What the full solution of the Boltzmann equation adds to the relaxation times' result was taken from a mesh of 275 wavevectors, and the tunnelling between branches was added."], "known_error": "This method missed our pass mark against measurements at 300 K. For 11 impurities that give few free carriers, r²SCAN's added thermal resistivity is typically off by a factor of 1.6, either way, where the mark was 1.5. The worst three are off by 2.5 to 3, and the conductivity itself typically by 22%. Of 21 pairs of their samples that differ clearly, 15 are in the right order. A twelfth impurity gave no result. It's much worse for dopants that give free carriers. For five in Si, 3C-SiC and GaN, the measured added resistivity is typically four times r²SCAN's, and can be far more, probably because the carriers' own scattering is left out. So these values aren't those of a crystal with that many free carriers. The change in the force constants is cut off beyond the nearest atoms, in every method alike. Against r²SCAN's own forces for a frozen sound wave, on ten dopants, that put the bonds' part of the scattering off by about 10% in the middle of the acoustic band, and by a typical factor of 1.5 (2.7 at worst) at the lowest frequencies tested, either way. Against published calculations of 12 defects, r²SCAN's added resistivity is within 40% for nine. For three shallow dopants it's about two to four times smaller than theirs, which we haven't explained."}, "results": {"r²SCAN": {"mean_conductivity_at_300_K_without_free_carriers_W_per_m_K": {"pure": 208, "1e17 per cm³": 208, "1e18 per cm³": 204, "1e19 per cm³": 178, "1e20 per cm³": 104, "1e21 per cm³": 44.5}, "defects_per_cm3_that_lower_it_by": {"a tenth": 6.1e+18, "half": 9.9e+19}, "with_1e20_defects_per_cm3": {"fall_at_300_K_percent": 50, "added_thermal_resistivity_at_300_K_m_K_per_kW": 4.8, "conductivity_at_300_K_with_part_of_the_scattering_W_per_m_K": {"the change of mass alone": 195, "the change of the bonds alone": 102}, "other_conductivities_W_per_m_K": {"across c, at 300 K": {"pure": 143, "with_defects": 76.7}, "along c, at 300 K": {"pure": 337, "with_defects": 158}, "at 200 K": {"pure": 395, "with_defects": 156}, "at 400 K": {"pure": 137, "with_defects": 79.3}, "at 600 K": {"pure": 80.8, "with_defects": 55.0}, "with boundaries that limit free paths to 20 nm, at 300 K": {"pure": 25.1, "with_defects": 18.4}, "with boundaries that limit free paths to 100 nm, at 300 K": {"pure": 66.8, "with_defects": 36.2}, "with boundaries that limit free paths to 1000 nm, at 300 K": {"pure": 143, "with_defects": 62.9}}, "below_which_half_of_the_heat_is_carried_by_relaxation_times_at_300_K": {"frequency_THz": {"pure": 5.0}, "free_path_nm": {"pure": 260}}, "mean_scattering_rates_of_phonons_at_300_K_per_ns": {"2 THz": {"by_the_defects": 0.75, "by_their_mass_alone": 0.026, "by_their_bonds_alone": 0.76, "in_the_pure_crystal": 5.8}, "3 THz": {"by_the_defects": 13, "by_their_mass_alone": 0.17, "by_their_bonds_alone": 14, "in_the_pure_crystal": 13}, "4 THz": {"by_the_defects": 74, "by_their_mass_alone": 0.33, "by_their_bonds_alone": 87, "in_the_pure_crystal": 17}, "6 THz": {"by_the_defects": 100, "by_their_mass_alone": 2.1, "by_their_bonds_alone": 110, "in_the_pure_crystal": 37}, "8 THz": {"by_the_defects": 120, "by_their_mass_alone": 9.1, "by_their_bonds_alone": 110, "in_the_pure_crystal": 52}, "12 THz": {"by_the_defects": 120, "by_their_mass_alone": 16, "by_their_bonds_alone": 110, "in_the_pure_crystal": 86}}}, "lowest_resonance": {"frequency_THz": 4.4}, "the_guest's_neighbours": [{"to": "1 Si", "distance_Å": 1.75, "stretching_constant_eV_per_Å2": -0.2}, {"to": "1 Si", "distance_Å": 1.77, "stretching_constant_eV_per_Å2": -0.8}, {"to": "1 Si", "distance_Å": 2.7, "stretching_constant_eV_per_Å2": -0.7}], "N's_neighbours_in_the_pure_crystal": [{"to": "3 Si", "distance_Å": 1.73, "stretching_constant_eV_per_Å2": 16.2}], "principal_stiffnesses_against_moving_that_atom_alone_eV_per_Å2": {"H": [3.0, 4.5, 4.7], "N in the pure crystal": [10.6, 39.2, 39.2]}}, "HSE06": {"mean_conductivity_at_300_K_without_free_carriers_W_per_m_K": {"pure": 207, "1e17 per cm³": 207, "1e18 per cm³": 203, "1e19 per cm³": 174, "1e20 per cm³": 97.4, "1e21 per cm³": 41.8}, "defects_per_cm3_that_lower_it_by": {"a tenth": 5.4e+18, "half": 8.3e+19}, "with_1e20_defects_per_cm3": {"fall_at_300_K_percent": 53, "added_thermal_resistivity_at_300_K_m_K_per_kW": 5.4, "conductivity_at_300_K_with_part_of_the_scattering_W_per_m_K": {"the change of mass alone": 194, "the change of the bonds alone": 97.2}, "other_conductivities_W_per_m_K": {"across c, at 300 K": {"pure": 143, "with_defects": 71.4}, "along c, at 300 K": {"pure": 336, "with_defects": 149}, "at 200 K": {"pure": 391, "with_defects": 144}, "at 400 K": {"pure": 137, "with_defects": 75.5}, "at 600 K": {"pure": 81.0, "with_defects": 53.1}, "with boundaries that limit free paths to 20 nm, at 300 K": {"pure": 25.3, "with_defects": 18.5}, "with boundaries that limit free paths to 100 nm, at 300 K": {"pure": 67.2, "with_defects": 35.8}, "with boundaries that limit free paths to 1000 nm, at 300 K": {"pure": 143, "with_defects": 59.5}}, "below_which_half_of_the_heat_is_carried_by_relaxation_times_at_300_K": {"frequency_THz": {"pure": 5.0}, "free_path_nm": {"pure": 260}}, "mean_scattering_rates_of_phonons_at_300_K_per_ns": {"2 THz": {"by_the_defects": 0.85, "by_their_mass_alone": 0.026, "by_their_bonds_alone": 0.86, "in_the_pure_crystal": 6.0}, "3 THz": {"by_the_defects": 31, "by_their_mass_alone": 0.17, "by_their_bonds_alone": 35, "in_the_pure_crystal": 13}, "4 THz": {"by_the_defects": 150, "by_their_mass_alone": 0.33, "by_their_bonds_alone": 86, "in_the_pure_crystal": 17}, "6 THz": {"by_the_defects": 96, "by_their_mass_alone": 2.1, "by_their_bonds_alone": 110, "in_the_pure_crystal": 37}, "8 THz": {"by_the_defects": 120, "by_their_mass_alone": 9.4, "by_their_bonds_alone": 110, "in_the_pure_crystal": 53}, "12 THz": {"by_the_defects": 120, "by_their_mass_alone": 16, "by_their_bonds_alone": 110, "in_the_pure_crystal": 86}}}, "lowest_resonance": {"frequency_THz": 3.7}, "the_guest's_neighbours": [{"to": "1 Si", "distance_Å": 1.76, "stretching_constant_eV_per_Å2": -0.6}, {"to": "1 Si", "distance_Å": 1.77, "stretching_constant_eV_per_Å2": -1.0}, {"to": "1 Si", "distance_Å": 2.68, "stretching_constant_eV_per_Å2": -0.8}], "N's_neighbours_in_the_pure_crystal": [{"to": "3 Si", "distance_Å": 1.73, "stretching_constant_eV_per_Å2": 16.6}], "principal_stiffnesses_against_moving_that_atom_alone_eV_per_Å2": {"H": [2.9, 4.5, 4.6], "N in the pure crystal": [10.7, 40.0, 40.0]}}, "PBEsol": {"mean_conductivity_at_300_K_without_free_carriers_W_per_m_K": {"pure": 165, "1e17 per cm³": 164, "1e18 per cm³": 162, "1e19 per cm³": 142, "1e20 per cm³": 81.6, "1e21 per cm³": 33.9}, "defects_per_cm3_that_lower_it_by": {"a tenth": 6.7e+18, "half": 9.7e+19}, "with_1e20_defects_per_cm3": {"fall_at_300_K_percent": 51, "added_thermal_resistivity_at_300_K_m_K_per_kW": 6.2, "conductivity_at_300_K_with_part_of_the_scattering_W_per_m_K": {"the change of mass alone": 155, "the change of the bonds alone": 80.1}, "other_conductivities_W_per_m_K": {"across c, at 300 K": {"pure": 113, "with_defects": 59.9}, "along c, at 300 K": {"pure": 267, "with_defects": 125}, "at 200 K": {"pure": 306, "with_defects": 117}, "at 400 K": {"pure": 110, "with_defects": 63.6}, "at 600 K": {"pure": 65.5, "with_defects": 44.8}, "with boundaries that limit free paths to 20 nm, at 300 K": {"pure": 23.3, "with_defects": 17.2}, "with boundaries that limit free paths to 100 nm, at 300 K": {"pure": 59.0, "with_defects": 32.7}, "with boundaries that limit free paths to 1000 nm, at 300 K": {"pure": 118, "with_defects": 53.3}}, "below_which_half_of_the_heat_is_carried_by_relaxation_times_at_300_K": {"frequency_THz": {"pure": 4.9}, "free_path_nm": {"pure": 210}}, "mean_scattering_rates_of_phonons_at_300_K_per_ns": {"2 THz": {"by_the_defects": 1.4, "by_their_mass_alone": 0.031, "by_their_bonds_alone": 1.4, "in_the_pure_crystal": 7.8}, "3 THz": {"by_the_defects": 21, "by_their_mass_alone": 0.19, "by_their_bonds_alone": 22, "in_the_pure_crystal": 17}, "4 THz": {"by_the_defects": 69, "by_their_mass_alone": 0.36, "by_their_bonds_alone": 60, "in_the_pure_crystal": 21}, "6 THz": {"by_the_defects": 110, "by_their_mass_alone": 2.2, "by_their_bonds_alone": 160, "in_the_pure_crystal": 45}, "8 THz": {"by_the_defects": 120, "by_their_mass_alone": 11, "by_their_bonds_alone": 120, "in_the_pure_crystal": 66}, "12 THz": {"by_the_defects": 120, "by_their_mass_alone": 25, "by_their_bonds_alone": 120, "in_the_pure_crystal": 110}}}, "lowest_resonance": {"frequency_THz": 3.6}, "the_guest's_neighbours": [{"to": "1 Si", "distance_Å": 1.76, "stretching_constant_eV_per_Å2": 0.1}, {"to": "1 Si", "distance_Å": 1.77, "stretching_constant_eV_per_Å2": -0.1}, {"to": "1 Si", "distance_Å": 2.67, "stretching_constant_eV_per_Å2": -0.8}], "N's_neighbours_in_the_pure_crystal": [{"to": "3 Si", "distance_Å": 1.73, "stretching_constant_eV_per_Å2": 16.2}], "principal_stiffnesses_against_moving_that_atom_alone_eV_per_Å2": {"H": [2.5, 4.0, 4.8], "N in the pure crystal": [9.2, 37.8, 37.8]}}}, "agreement": "At 300 K, 1e20 of these defects per cm³ lower the mean conductivity by 50% in r²SCAN, 53% in HSE06 and 51% in PBEsol. So the methods roughly agree on the added resistivity, whose largest value is 1.28 times the smallest. Beside that of the N that it replaces, the guest's mean stiffness is 86% lower in r²SCAN, 87% lower in HSE06 and 87% lower in PBEsol. In every method the change of the bonds alone scatters more than that of mass. The lowest resonance is at 4.4 THz in r²SCAN, 3.7 THz in HSE06 and 3.6 THz in PBEsol.", "structure": {"host": {"cell_in_Å": {"r²SCAN": {"a": 7.605, "c": 2.906}, "HSE06": {"a": 7.598, "c": 2.902}, "PBEsol": {"a": 7.626, "c": 2.911}}, "sites_in_r²SCAN": [["Si", "6h", 0.1754, 0.406, 0.25], ["N", "2c", 0.3333, 0.6667, 0.25], ["N", "6h", 0.3303, 0.299, 0.25]], "starting_structure": "a measured one from the Crystallography Open Database"}, "the_guest's_place_in_r²SCAN_as_fractions_of_the_cell": [0.286, 0.647, 0.25], "nearby_atoms_in_r²SCAN_in_Å_from_the_guest_with_x_along_a_and_y_in_the_plane_of_a_and_b": [["H", 0.0, 0.0, 0.0], ["Si", 0.04, -1.75, 0.0], ["Si", -1.27, 1.24, 0.0], ["N", -2.54, 0.13, 0.0], ["N", -0.74, -2.1, 1.46], ["N", -0.74, -2.1, -1.46], ["Si", 2.47, 1.08, 0.0], ["N", 1.66, -2.24, 0.0], ["N", -1.11, 2.11, 1.44], ["N", -1.11, 2.11, -1.44], ["N", 0.3, 0.12, -2.8], ["N", 0.3, 0.12, 2.8], ["N", 1.74, 2.57, 0.0], ["N", 2.79, 0.39, 1.47], ["N", 2.79, 0.39, -1.47], ["Si", 0.09, -1.59, -2.91], ["Si", -1.1, 1.15, -2.91], ["Si", 0.09, -1.59, 2.91], ["Si", -1.1, 1.15, 2.91]]}, "notes": {"on all the methods": ["These values are for this defect alone, spread at random, with no clusters or precipitates. The higher concentrations may be far more than the crystal can dissolve.", "A charged defect comes with free carriers or with other defects that balance its charge, and their own scattering is left out, as is any heat that carriers conduct. For a shallow dopant, the free carriers can scatter more than the dopant does.", "The charge's pull on the ions is included only within the supercell. In 16 tests in r²SCAN, carrying it on to 11 Å by Coulomb's law typically raised the added resistivity by about 10% (from −4 to +21%), so it's probably a little low here, unless other charges screen that pull. The rates at the lowest frequencies typically rose by half, and at most nearly threefold, while some others fell. In 56 more tests it moved the lowest resonance by over 10% in about a tenth, and at most by a factor of two.", "In r²SCAN the defect has less symmetry in the small supercell than in the large one. So where HSE06 and PBEsol split neighbours or stiffnesses that are alike in r²SCAN, that's probably their small supercell's doing.", "Spin–orbit coupling is left out.", "In r²SCAN, the added resistivity at 1e20 per cm³ changes by 1% without the finest mesh of wavevectors, by relaxation times, and by 0.48% if the second neighbours' own force constants come from the strain alone.", "Our conductivity of pure β-Si3N4 is about twice the measured one in r²SCAN and HSE06, and 1.5 times in PBEsol. Li and others (1999) found 69 W/(m K) across c and 180 along it, in single grains of a ceramic, and Tatsumi, Togo and Tanaka (arXiv:1612.08480), who quote that, calculated nearly the same. We haven't explained the gap, though fresh force constants in PBEsol gave our own value again within 5%. So our conductivities, and the shares by which defects lower them, may be much too high.", "The pure crystal's own force constants and scattering rates were calculated once beforehand, in 600 core-hours, which the runs below leave out.", "VASP prints its BRMIX warning once in a charged cell's first, rough run, since that starts from neutral atoms' density. That one is harmless."], "on r²SCAN": ["One distortion of the atoms around the defect is nearly unstable, with 4.2% of its stiffness in the pure crystal. Small errors in the force constants then matter much, so these values are rough."], "on HSE06": ["One distortion of the atoms around the defect is nearly unstable, with 2.8% of its stiffness in the pure crystal. Small errors in the force constants then matter much, so these values are rough."], "on PBEsol": ["One distortion of the atoms around the defect is nearly unstable, with 3.7% of its stiffness in the pure crystal. Small errors in the force constants then matter much, so these values are rough."]}, "run_times": ["r²SCAN relaxation in VASP (84 atoms): 319 s on 16 vCPUs (AMD EPYC).", "r²SCAN force constants in VASP, 3 runs (84 atoms): 1,485 to 2,211 s each on 16 vCPUs (AMD EPYC).", "the change in the force constants, and the supercell's stability, 4 runs: 2 s each on 4 vCPUs (AMD EPYC, Intel Xeon).", "r²SCAN relaxation in VASP (210 atoms): 1,145 s on 32 vCPUs (AMD EPYC).", "r²SCAN force constants in VASP, 6 runs (210 atoms): 763 to 2,977 s each on 32 vCPUs (AMD EPYC, Intel Xeon).", "the T-matrix, and the Boltzmann equation in phono3py, 3 runs: 181 to 203 s each on 16 vCPUs (AMD EPYC, Intel Xeon).", "the scattering's phase shifts, for any resonances, 3 runs: 76 to 94 s each on 16 vCPUs (AMD EPYC, Intel Xeon).", "HSE06 relaxation in VASP (84 atoms): 492 s on 16 vCPUs (AMD EPYC).", "HSE06 force constants in VASP, 4 runs (84 atoms): 1,339 to 2,115 s each on 16 vCPUs (AMD EPYC, Intel Xeon).", "PBEsol relaxation in VASP (84 atoms): 167 s on 16 vCPUs (AMD EPYC).", "PBEsol force constants in VASP (84 atoms): 891 s on 16 vCPUs (AMD EPYC)."]}